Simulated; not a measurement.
{"formula": "YCu3V4O12", "space_group": "C2/m", "property": "optical response and colour of a metal", "method": {"name": "r²SCAN+U (U = 1 eV on V)", "program": "dft", "known_error": "In our tests on 21 metals, its reflectance near 633 nm missed the measured one by 4 percentage points in the median, but by 19 to 28 in copper, TiN and AuAl₂, and in an earlier test by 38 in VN."}, "notes": ["The spectrum is that of independent particles, without local fields or spin–orbit coupling. The free electrons' damping isn't calculated, but taken as 0.1 eV. The transitions between bands are smeared by 0.1 eV, and their lifetimes, which would smooth peaks and dips, are left out.", "A reflectance is a flat surface's at normal incidence, and the colour is that of its mirror reflection in daylight. They and ε are means over polarisations. The film is free-standing and has that mean ε, and the sunlight is AM1.5G. The sphere is far smaller than the wavelength, and a value for a range is a mean over photon energy. The dip is the lowest clear local minimum from 390 to 750 nm, and its place is only rough.", "These are the figures of the magnetic order that is given, and can change much with that order. The plasma energy and colour can be far off if the moments are false.", "The lowest plasmon is taken as the first energy at which ε₁ rises through zero with an ε₂ under 2, or under 5 if that zero is sharp. The strongest peak of energy loss can lie far higher. Over 8 eV ε₁ often grazes zero, so the plasmon can be many eV wide, and another zero could have counted. Its energy hasn't been tested against measurement.", "The remaining notes are on the crystal's structure and ground state.", "The crystal's structure is within 0.1 Å of space group Im-3.", "r²SCAN binds monovalent Cu in oxides too weakly against divalent Cu and the metal, by about 0.1 eV for each Cu atom in our test against measurement. So it makes Cu₂O unstable against CuO and Cu, though the real one is stable.", "r²SCAN+U can choose the wrong magnetic order, or give one to a crystal that really has none.", "With a U, an order of the d orbitals can distort a crystal far more than it really does."], "caution": "The crystal's structure or ground state is in some doubt; see the notes after the results.", "structure": {"cell": {"a": 10.331, "b": 7.304, "c": 7.287, "beta": 134.69}, "sites": [["Y", "2a", 0, 0, 0], ["Cu", "2b", 0, 0.5, 0], ["Cu", "2c", 0, 0, 0.5], ["Cu", "2d", 0, 0.5, 0.5], ["V", "4e", 0.25, 0.25, 0], ["V", "4f", 0.25, 0.25, 0.5], ["O", "4i", 0.298, 0, 0.4789], ["O", "4i", 0.2995, 0, 0.1247], ["O", "8j", 0.0021, 0.1777, 0.2999], ["O", "8j", 0.178, 0.2964, 0.1725]], "relaxed_in": "r²SCAN+U (U = 1 eV on V)", "starting_structure": "a calculated one from the Materials Cloud three-dimensional crystals database, as copied in the data set Massive Atomic Diversity"}, "values": {"unscreened_plasma_energy_of_free_electrons_eV": 1.43, "least_unscreened_plasma_energy_over_polarisations_eV": 0.62, "polarisation_of_plasmon_and_onset": "in the direction in which the crystal conducts best", "lowest_plasmon_eV": 11.61, "interband_onset_eV": null, "reflectance_percent": {"450 nm": 22, "550 nm": 22, "633 nm": 21, "650 nm": 22}, "permittivity_at_633_nm": {"ε1": 4.7, "ε2": 3.8}, "dip_in_reflectance": {"wavelength_nm": 610, "reflectance_percent": 20}, "interband_ε2": {"0.5 eV": 5.5, "0.75 eV": 8.9, "1 eV": 8.7, "1.25 eV": 6.3, "1.5 eV": 5.7, "2 eV": 3.6, "3 eV": 3.3, "5 eV": 5.4}, "colour_CIELAB": {"L*": 54, "a*": -2, "b*": -1, "C*": 2}, "sunlight_absorbed_by_an_opaque_piece_percent": 74, "daylight_through_a_10_nm_film_percent": 66, "width_of_hyperbolic_range_eV": 0.11, "absorption_of_a_small_sphere_in_water_um2_per_um3": {"400 to 700 nm": 10, "700 to 1350 nm": 7.5}, "mean_interband_ε2_from_800_to_2500_nm": 7.1}, "ground_state": {"method": "r²SCAN+U", "program": "dft", "energy_above_hull_meV_per_atom": 41, "magnetic_order": "ferrimagnetic"}, "notes_on_the_results": {"notes": ["The free electrons' plasma energy is 1.43 eV (2.2 along b, 1.0 at 7° from a and 0.6 nearly perpendicular to the ab plane). The plasmon is given for light polarised in the direction in which the crystal conducts best. That polarisation's ε₁ first rises through zero at 0.82 eV, but with an ε₂ of 5.9 that is too damped to count as a plasmon. The lowest zero that is sharp, or has little loss, is the plasmon at 11.61 eV.", "Up to 8 eV, the mean ε₂ of the transitions between bands has local peaks of 9.2 at 0.9 eV and 6.2 at 4.7 eV. For light polarised in the direction in which the crystal conducts best, the ε₂ of the transitions between bands is already over 1 at 0.3 eV, the lowest energy that is looked at, so no onset is given. A clear window, in which it stays under 1 just above the plasmon, is looked for only where the plasmon lies under 5 eV.", "Between 0.5 and 5 eV, a small sphere of it in water absorbs with its most prominent peak at 1.88 eV, where its cross-section for each volume is 11 μm² per μm³ and ε is 4.0 + 5.0i for the polarisation that absorbs most. By 5 eV that cross-section has risen further, to 44. The sphere's plasmon needs ε₁ near −3.5 and a small ε₂.", "From 0.3 eV, the lowest energy that is looked at, to 0.41 eV the crystal is hyperbolic: ε₁ is negative for one polarisation and positive for another, and in both larger in size than ε₂. The loss matters least at 0.30 eV, where ε is −33 + 24i along b and 13 + 5.6i perpendicular to the ab plane. Its upper end is set by the negative ε₁, and just beyond it ε is −14 + 14i along b.", "The remaining notes are on the crystal's structure and ground state.", "The crystal's relaxation began in space group Im-3 with 20 atoms in the primitive cell, and didn't keep that symmetry.", "The crystal comes out as a metal with its U, which suits insulators: a U favours moments, and an order of charges or orbitals that would open a gap can be missed."]}, "run_times": {"this_property": ["r²SCAN+U single point with independent-particle optics (20 atoms, 500 k-points, 92 empty bands, spin-polarised): 2.0 h on 16 vCPUs (AMD EPYC)."]}}